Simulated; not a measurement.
{"formula": "EuTiO3", "space_group": "Pm-3m", "property": "the elastic constants, and the bulk, shear and Young's moduli", "method": {"name": "small strains, starting from the crystal as relaxed in BEEF-vdW", "program": "VASP 6.6.1", "run_in": "BEEF-vdW", "as_run": ["VASP strained the relaxed crystal, in BEEF-vdW."], "in_general": "The cell is strained slightly along each independent direction, its atoms are relaxed, and the elastic constants are read from the stresses, in the ground state's own method and magnetic order. The moduli are Hill's means for a dense polycrystal at 0 K. They say how a perfect crystal gives at first, and nothing of when it yields or breaks. Our DFT code, VASP or ABINIT gives the forces and stresses, and our own scripts fit the constants to them. Outside our DFT code they also relax the atoms, and they correct VASP's stress for its cutoff.", "caveats": ["The ground state's runs didn't search the filling of the open d or f shell, so a state of lower energy, perhaps with a gap, may have been missed."]}, "notes": ["VASP strained the relaxed crystal, in BEEF-vdW."], "values": {"bulk_modulus_in_GPa": 171, "shear_modulus_in_GPa": 101, "Young's_modulus_in_GPa": 253}, "structure": {"cell": {"a": 3.943}, "sites": [["Eu", "1a", 0, 0, 0], ["Ti", "1b", 0.5, 0.5, 0.5], ["O", "3c", 0, 0.5, 0.5]], "relaxed_in": "BEEF-vdW", "starting_structure": "a measured one from the Crystallography Open Database"}, "notes_on_the_results": {"notes": ["Elastic constants in GPa (atoms relaxed under strains of about 2%): C₁₁ = 312, C₁₂ = 101, C₄₄ = 97.5.", "A polycrystal, by Hill's mean: bulk modulus 171 GPa, shear modulus 101 GPa, Young's modulus 253 GPa, Poisson's ratio 0.25."]}, "run_times": {"this_calculation": ["The learned potential PET-OMat, finite-difference Hessian to precondition DFT's relaxation, 3 runs (5 atoms): 1 to 2 s each on 4 vCPUs (Intel Xeon), summing to 4 s.", "VASP, BEEF-vdW relaxation in a fixed cell for the elastic constants, 3 runs (5 atoms, 17×17×17 k-mesh, spin-polarised, 1 step): 3.8 to 15 min each on 16 vCPUs (AMD EPYC), summing to 29 min.", "Together these used 7.6 vCPU-hours."]}}